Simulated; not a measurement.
{"formula": "Ca5MgNi4", "space_group": "C2/m", "property": "optical response and colour of a metal", "method": {"name": "r²SCAN", "program": "dft", "known_error": "In our tests on 21 metals, its reflectance near 633 nm missed the measured one by 4 percentage points in the median, but by 19 to 28 in copper, TiN and AuAl₂, and in an earlier test by 38 in VN."}, "notes": ["The spectrum is that of independent particles, without local fields or spin–orbit coupling. The free electrons' damping isn't calculated, but taken as 0.1 eV. The transitions between bands are smeared by 0.1 eV, and their lifetimes, which would smooth peaks and dips, are left out.", "A reflectance is a flat surface's at normal incidence, and the colour is that of its mirror reflection in daylight. They and ε are means over polarisations. The film is free-standing and has that mean ε, and the sunlight is AM1.5G. The sphere is far smaller than the wavelength, and a value for a range is a mean over photon energy.", "The lowest plasmon is taken as the first energy at which ε₁ rises through zero with an ε₂ under 2, or under 5 if that zero is sharp. The strongest peak of energy loss can lie far higher. Over 8 eV ε₁ often grazes zero, so the plasmon can be many eV wide, and another zero could have counted. Its energy hasn't been tested against measurement."], "structure": {"cell": {"a": 18.117, "b": 3.968, "c": 7.54, "beta": 112.17}, "sites": [["Ca", "2a", 0, 0, 0], ["Ca", "4i", 0.3058, 0, 0.903], ["Ca", "4i", 0.3567, 0, 0.4696], ["Mg", "2c", 0, 0, 0.5], ["Ni", "4i", 0.1212, 0, 0.807], ["Ni", "4i", 0.4482, 0, 0.2427]], "relaxed_in": "r²SCAN", "starting_structure": "a calculated one from the Alexandria database"}, "values": {"unscreened_plasma_energy_of_free_electrons_eV": 2.95, "least_unscreened_plasma_energy_over_polarisations_eV": 2.59, "polarisation_of_plasmon_and_onset": "in the direction in which the crystal conducts best", "lowest_plasmon_eV": 9.97, "interband_onset_eV": null, "reflectance_percent": {"450 nm": 52, "550 nm": 49, "633 nm": 54, "650 nm": 54}, "permittivity_at_633_nm": {"ε1": -4.3, "ε2": 12}, "interband_ε2": {"0.5 eV": 57, "0.75 eV": 35, "1 eV": 26, "1.25 eV": 19, "1.5 eV": 13, "2 eV": 11, "3 eV": 6.9, "5 eV": 2.8}, "plasmonic_quality_−ε1/ε2_at_633_nm": 0.38, "colour_CIELAB": {"L*": 76, "a*": 3, "b*": -1, "C*": 3}, "sunlight_absorbed_by_an_opaque_piece_percent": 41, "daylight_through_a_10_nm_film_percent": 38, "width_of_hyperbolic_range_eV": 0.0, "absorption_of_a_small_sphere_in_water_um2_per_um3": {"400 to 700 nm": 28, "700 to 1350 nm": 8.4}, "mean_interband_ε2_from_800_to_2500_nm": 27}, "ground_state": {"method": "r²SCAN", "program": "dft", "energy_above_hull_meV_per_atom": 78, "magnetic_order": "none"}, "notes_on_the_results": {"notes": ["The free electrons' plasma energy is 2.95 eV (3.3 along b, 2.9 at 20° from c and 2.6 at 42° from a). The plasmon is given for light polarised in the direction in which the crystal conducts best. With the transitions between bands, the lowest plasmon lies at 9.97 eV, where that polarisation's ε₁ rises through zero and ε₂, with the free electrons' part, is 0.64.", "For light polarised in the direction in which the crystal conducts best, the ε₂ of the transitions between bands is already over 1 at 0.3 eV, the lowest energy that is looked at, so no onset is given. A clear window, in which it stays under 1 just above the plasmon, is looked for only where the plasmon lies under 5 eV.", "At 633 nm, depending on the polarisation, the reflectance runs from 49 to 56%, a contrast of 7 points.", "Between 0.5 and 5 eV, a small sphere of it in water absorbs with its most prominent peak at 4.40 eV, where its cross-section for each volume is 136 μm² per μm³ and ε is −2.6 + 2.2i for the polarisation that absorbs most. The sphere's plasmon needs ε₁ near −3.5 and a small ε₂."]}, "run_times": {"this_property": ["r²SCAN single point with independent-particle optics (10 atoms, 288 k-points, 182 bands, k·p interpolation between the k-points): 71 s on 16 vCPUs (AMD EPYC)."]}}